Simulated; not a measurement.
{"formula": "C", "space_group": "R-3m", "property": "band gap", "method": {"name": "HSE06, without phonons or spin–orbit coupling", "program": "dft", "known_error": "In our tests HSE06 closed several narrow gaps, of up to 0.3 eV, and an optical one of 0.75 eV. A zero can also be false where the real crystal has a lower symmetry."}, "caution": "The crystal's structure or ground state is in some doubt; see the notes after the results.", "values": {"band_gap_eV": 0.0}, "measured": ["Measured on C (phase not stated): band gap 5.2 eV.", "Measured on C (diamond, Fd-3m): band gap 5.6 eV (300 K).", "Measured on C (diamond, Fd-3m): band gap 5.47 eV (undoped)."], "structure": {"cell": {"a": 2.455, "c": 10.049}, "sites": [["C", "6c", 0, 0, 0.1667]], "relaxed_in": "r²SCAN+rVV10", "starting_structure": "a measured one from the Crystallography Open Database"}, "ground_state": {"method": "r²SCAN+rVV10", "program": "dft", "energy_above_hull_meV_per_atom": 0, "band_gap_eV": 0.0, "magnetic_order": "none"}, "notes_on_the_results": {"notes": ["The bands touch, cross or nearly do, so any gap is under 0.05 eV.", "The band edges aren't followed once the gap has closed, so how far the bands overlap or have crossed is unknown.", "The remaining notes are on the crystal's structure and ground state.", "The ground state's bands, in r²SCAN+rVV10, touch or overlap only slightly, and that functional can close a real gap."]}, "run_times": {"this_property": ["HSE06 single point with band energies (2 atoms, 864 k-points, bands at 2 k-points): 9 s on 16 vCPUs (AMD EPYC)."]}}